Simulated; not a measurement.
{"formula": "CaSc(BO3)2", "space_group": "R-3", "property": "phonon spectrum", "method": {"name": "harmonic phonons by finite displacements in r²SCAN", "program": "The DFT code for the forces and phonopy 4.13 for the interpolation, with our own scripts for the force constants and sums", "known_error": "In our tests on crystals that r²SCAN makes magnetic metals, the highest optical frequency at Γ, without any longitudinal shift, was typically 4% from the measured one and at worst 19% (12 crystals), but it gave a stable ferromagnet (hcp Co) a large imaginary mode in two programs."}, "notes": ["The force constants are from frozen waves at 4 distinct wavevectors, on a superlattice that is at least 9 Å across.", "The electrons are smeared by 0.15 eV, which weakens any anomaly that comes from the Fermi surface.", "On a superlattice under 10 Å across the displacements may be off by 5% or more, since it has few of the long waves on which they rest.", "The sums over the modes are given whether or not the crystal survives to each temperature, and leave out anharmonicity, thermal expansion, the electrons' part and the spins' part.", "The k-points can move a metal's low modes far: in our tests a denser mesh raised one by half in one metal, and made a large imaginary one real in another.", "The spectrum is that of this magnetic state, and weak moments that the real metal lacks could hide an instability.", "An instability that the Fermi surface causes between the calculated wavevectors could be missed, as could a weak one to a uniform strain.", "The Debye temperature is that of a Debye spectrum with the same mean frequency, and can lie far from the usual one, which rests on the sound waves.", "The dispersion's lines are in the reciprocal axes of the conventional cell, and run from Γ up to the wave that doubles the primitive cell. A point with * is interpolated, which is least sure for the lowest branches, and can make a real mode imaginary. On a superlattice under 10 Å across, a low mode with * can be off by half or more, as one was in our test of HfVGe.", "Wavevectors q are in the reciprocal axes of the conventional cell.", "The remaining notes are on the crystal's structure and ground state.", "r²SCAN can give a metal moments that are too large, or that the real one lacks, and can choose the wrong order."], "caution": "Some of these results are doubtful; see the notes after them.", "values": {"has_imaginary_modes": false, "highest_frequency_cm-1": 1219, "optical_frequencies_at_gamma_cm-1": [123, 162, 162, 174, 174, 186, 234, 234, 242, 323, 323, 331, 331, 332, 401, 509, 509, 517, 517, 698, 724, 894, 943, 1205, 1205, 1219, 1219], "frequencies_at_zone_boundary_cm-1": {"q = (0, 1/2, 1)": [81, 118, 128, 148, 152, 158, 182, 185, 205, 226, 236, 241, 304, 317, 324, 344, 346, 360, 473, 481, 491, 546, 705, 712, 858, 881, 1193, 1202, 1205, 1205], "q = (1/2, 0, 1/2)": [89, 127, 132, 136, 162, 168, 180, 197, 210, 225, 231, 239, 301, 318, 327, 332, 342, 360, 476, 477, 501, 538, 706, 709, 862, 878, 1189, 1196, 1208, 1210], "q = (0, 0, 3/2)": [98, 98, 119, 119, 131, 175, 191, 196, 196, 220, 227, 227, 319, 321, 321, 327, 327, 378, 511, 511, 516, 516, 700, 706, 908, 940, 1211, 1211, 1214, 1214]}, "dispersion_cm-1": {"(ζ, 0, 0)": {"ζ = 0": [0, 0, 0, 123, 162, 162, 174, 174, 186, 234, 234, 242, 323, 323, 331, 331, 332, 401, 509, 509, 517, 517, 698, 724, 894, 943, 1205, 1205, 1219, 1219], "ζ = 3/4*": [73, 76, 116, 148, 164, 173, 185, 200, 207, 213, 222, 234, 311, 319, 324, 331, 335, 371, 493, 498, 509, 524, 701, 711, 887, 908, 1200, 1204, 1210, 1213], "ζ = 3/2": [81, 118, 128, 148, 152, 158, 182, 185, 205, 226, 236, 241, 304, 317, 324, 344, 346, 360, 473, 481, 491, 546, 705, 712, 858, 881, 1193, 1202, 1205, 1205]}, "(ζ, ζ, 0)": {"ζ = 0": [0, 0, 0, 123, 162, 162, 174, 174, 186, 234, 234, 242, 323, 323, 331, 331, 332, 401, 509, 509, 517, 517, 698, 724, 894, 943, 1205, 1205, 1219, 1219], "ζ = 1/3*": [96, 120, 125, 150, 158, 163, 178, 181, 217, 222, 236, 239, 312, 317, 322, 334, 339, 355, 465, 477, 496, 557, 708, 708, 862, 862, 1189, 1195, 1205, 1209], "ζ = 1/2": [81, 118, 128, 148, 152, 158, 182, 185, 205, 226, 236, 241, 304, 317, 324, 344, 346, 360, 473, 481, 491, 546, 705, 712, 858, 881, 1193, 1202, 1205, 1205]}, "(0, 0, ζ)": {"ζ = 0": [0, 0, 0, 123, 162, 162, 174, 174, 186, 234, 234, 242, 323, 323, 331, 331, 332, 401, 509, 509, 517, 517, 698, 724, 894, 943, 1205, 1205, 1219, 1219], "ζ = 3/4*": [57, 57, 92, 141, 146, 146, 185, 185, 191, 232, 232, 234, 322, 322, 326, 329, 329, 390, 510, 510, 516, 516, 698, 716, 900, 942, 1207, 1207, 1217, 1217], "ζ = 3/2": [98, 98, 119, 119, 131, 175, 191, 196, 196, 220, 227, 227, 319, 321, 321, 327, 327, 378, 511, 511, 516, 516, 700, 706, 908, 940, 1211, 1211, 1214, 1214]}}, "density_of_states": {"bin_width_cm-1": 100, "percent_of_modes": [4, 23, 13, 20, 7, 6, 0, 6, 6, 1, 0, 4, 9]}, "mean_frequency_cm-1": 468, "mean_frequency_by_element_cm-1": {"Ca": 182, "Sc": 200, "B": 811, "O": 446}, "debye_temperature_of_the_mean_frequency_K": 897, "widest_gap_cm-1": 246, "branch_groups": [{"branches": 12, "range_cm-1": [0, 246], "kinetic_energy_percent": {"O": 52, "Ca": 22, "Sc": 19}}, {"branches": 5, "range_cm-1": [301, 346], "kinetic_energy_percent": {"O": 72, "Sc": 13}}, {"branches": 1, "range_cm-1": [354, 401], "kinetic_energy_percent": {"O": 82, "B": 14}}, {"branches": 4, "range_cm-1": [465, 557], "kinetic_energy_percent": {"O": 88, "B": 11}}, {"branches": 2, "range_cm-1": [698, 724], "kinetic_energy_percent": {"B": 76, "O": 24}}, {"branches": 2, "range_cm-1": [858, 943], "kinetic_energy_percent": {"O": 99}}, {"branches": 4, "range_cm-1": [1189, 1219], "kinetic_energy_percent": {"B": 67, "O": 33}}], "zero_point_energy_meV_per_atom": 87.0, "vibrational_free_energy_meV_per_atom": {"50 K": 87, "100 K": 86, "200 K": 78, "298 K": 63, "600 K": -15, "1000 K": -170}, "vibrational_entropy_J_per_K_mol_atoms": {"50 K": 0.9, "100 K": 4.1, "200 K": 11.4, "298 K": 17.5, "600 K": 31.2, "1000 K": 42.8}, "isochoric_heat_capacity_J_per_K_mol_atoms": {"50 K": 2.4, "100 K": 7.3, "200 K": 13.6, "298 K": 17.0, "600 K": 21.7, "1000 K": 23.6}, "isochoric_specific_heat_at_298_K_J_per_g_K": 0.838, "mean_on_site_force_constant_N_per_m": {"Ca": 91, "Sc": 126, "B": 516, "O": 277}, "rms_displacement_along_one_axis_at_298_K_Å": {"Ca": 0.1, "Sc": 0.096, "B": 0.091, "O": 0.104}, "rms_displacement_along_one_axis_at_0_K_Å": {"Ca": 0.052, "Sc": 0.049, "B": 0.057, "O": 0.062}, "rms_displacement_by_axis_at_298_K_Å": {"Ca": {"c": 0.093, "perpendicular to c": 0.103}, "Sc": {"c": 0.109, "perpendicular to c": 0.089}, "B": {"c": 0.094, "perpendicular to c": 0.089}, "O": {"c": 0.115, "perpendicular to c": 0.098}}}, "structure": {"cell": {"a": 4.898, "c": 16.322}, "sites": [["Ca", "3a", 0, 0, 0], ["Sc", "3b", 0, 0, 0.5], ["B", "6c", 0, 0, 0.2431], ["O", "18f", 0.0276, 0.2919, 0.244]], "relaxed_in": "r²SCAN", "starting_structure": "a calculated one from the Alexandria database"}, "ground_state": {"method": "r²SCAN", "program": "dft", "energy_above_hull_meV_per_atom": 113, "magnetic_order": "ferromagnetic", "kind_of_order_is_decided_in_this_method": false}, "notes_on_the_results": {"notes": ["The zone's boundary is listed only where a wave doubles the cell. The softest mode there has 40% of its kinetic energy on Ca, 38% on O and 18% on Sc, and moves the atoms mostly perpendicular to c. Ca moves furthest.", "It's calculated as a metal, without LO–TO splitting, so if the real crystal has a gap, the top of each band of modes may be too low.", "The forces are those of its calculated ferromagnetic order at 0 K.", "The remaining notes are on the crystal's structure and ground state.", "The magnetic order is undecided, since a rougher run with opposed spins, which are slight within the atomic spheres, ended near or below parallel spins and wasn't followed up.", "The crystal's carriers and moments are those of holes in its anions' p bands. A functional without exact exchange spreads such holes too far, and so can a hybrid on the same symmetric structure. A real crystal would probably trap them, on single anions or in bonds between two, and not be a magnetic metal."]}, "run_times": {"this_property": ["r²SCAN single point, 51 runs (spin-polarised): from 10 s (10 atoms, 648 k-points) to 85 s (20 atoms, 324 k-points) on 16 vCPUs, summing to 39 min.", "phonopy, phonon spectrum and thermal properties from given force constants (10 atoms): 2 s on 4 vCPUs (AMD EPYC).", "phonopy, phonon density of states from given force constants (10 atoms): 2 s on 4 vCPUs (AMD EPYC).", "phonopy, phonon dispersion from given force constants (10 atoms): 1 s on 4 vCPUs (AMD EPYC).", "Together these used 10 vCPU-hours."]}}